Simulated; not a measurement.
{"formula": "Hf2CoNi", "space_group": "P4/mmm", "property": "orbital make-up of the electronic states", "method": {"name": "r²SCAN, with Löwdin's projections of the states", "program": "our DFT code", "known_error": "In our tests on 61 crystals, our DFT code and VASP agreed within 0.05 eV on a centre and 1 point on a share nine times in ten, but another choice of orbitals often changes a share by 10 to 60% of itself, and typically moves a centre by 0.1 eV, or by 0.3 for an early metal's d and 0.7 for a metal's p."}, "notes": ["Our DFT code projects the states on free atoms' orbitals, made orthogonal by Löwdin's method, and our own script averages over energy, so counts and shares are approximate.", "A shell's centre is the mean energy of the middle 80% of its filled states, over all its element's atoms, and its marks are the means around their 10% and 90% points. Its count includes its share of the bonds, so a formally empty shell has one too.", "Energies are from the Fermi level, and states are counted down to −12 eV, or −17 for Hf 5d. A shell may have gaps between its marks, so its centre is a mean and needn't be a level. Weight in a distant band can pull a mark far out, and the centre too.", "Densities of states are of both spins, and are converged to about 5%, except beside narrow peaks and in dips. Those at the Fermi level are averaged over about 0.1 eV, so beside a steep edge they take in its tail.", "The rest of the states lies in shells that aren't named, such as most elements' outer s, or in no orbital, as between the atoms. Most metals' empty p shells aren't projected on, so their neighbours' counts and shares take in part of that weight.", "These states are calculated without spin–orbit coupling, which would split Hf 5d.", "The remaining notes are on the crystal's structure and ground state.", "r²SCAN puts the magnetic metals Cr, Fe and Co too low in energy beside many of their compounds, so one that has been made can seem unstable, most of all where that element is among its competing phases.", "r²SCAN can give a metal moments that are too large, or that the real one lacks, and can choose the wrong order."], "structure": {"cell": {"a": 4.48, "c": 3.16}, "sites": [["Hf", "2e", 0, 0.5, 0.5], ["Co", "1a", 0, 0, 0], ["Ni", "1c", 0.5, 0.5, 0]], "relaxed_in": "r²SCAN", "starting_structure": "a calculated one from the Alexandria database"}, "values": {"filled_shells": {"Hf 5d": {"electrons_per_atom": 3.2, "centre_eV": -2.69, "lower_mark_eV": -4.6, "upper_mark_eV": -0.6}, "Co 3d": {"electrons_per_atom": 7.8, "centre_eV": -2.56, "lower_mark_eV": -4.0, "upper_mark_eV": -1.4}, "Ni 3d": {"electrons_per_atom": 8.8, "centre_eV": -2.46, "lower_mark_eV": -3.5, "upper_mark_eV": -1.2}}, "states_at_the_fermi_level_per_eV_per_atom": 0.71, "mean_states_per_eV_per_atom_in_ranges_from_the_fermi_level": {"−1.5 to 0 eV": 0.65, "−0.3 to 0 eV": 0.54, "0 to 0.3 eV": 0.91, "0 to 1.5 eV": 0.81}, "shares_at_the_fermi_level_percent": {"Hf 5d": 56, "Ni 3d": 21, "Co 3d": 9, "the rest": 14}, "states_at_the_fermi_level_per_eV_per_atom_of_its_element": {"Hf 5d": 0.79, "Co 3d": 0.25, "Ni 3d": 0.61}}, "ground_state": {"method": "r²SCAN", "program": "our DFT code", "energy_above_hull_meV_per_atom": 76, "magnetic_order": "antiferromagnetic"}, "notes_on_the_results": {"notes": ["Within 1.5 eV of the Fermi level the density of states, per eV and atom and averaged over about 0.1 eV, is highest (1.36) at the upper end of that range. Within 1.5 eV of the Fermi level it is lowest (0.37) at +0.85 eV.", "The remaining notes are on the crystal's structure and ground state.", "Another structure of this formula, one built by analogy with a form of Zr₂CoNi, in space group Amm2, lies 11 meV per atom below the crystal."]}, "run_times": {"this_property": ["Our DFT code, r²SCAN single point with density of states (8 atoms, 352 k-points, 2,520-point k-mesh for the density of states, spin-polarised): 62 s on 16 vCPUs (Intel Xeon)."]}}